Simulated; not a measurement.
{"formula": "Fr3PbHg2F9", "space_group": "P-3m1", "property": "electric field gradients and quadrupole couplings", "method": {"name": "r²SCAN", "program": "dft", "known_error": "These runs use's own PAW data, which differ from the ground state's."}, "notes": ["The gradients are for atoms at rest. Vzz is the tensor's principal value of largest size. A coupling is the size of eQVzz/h, for the isotope's tabulated quadrupole moment Q (Stone, IAEA, INDC(NDS)-0833, 2021). A site's number counts its element's sites in the structure's order.", "Spin–orbit coupling is left out, which can move the gradients at and beside Pb and Hg. In our tests it moved some heavy elements' by next to nothing, and Bi's in Bi₂Se₃ by over half.", "The remaining notes are on the crystal's structure and ground state.", "Nearly all the compounds of Fr from which the hull is built are copies of like elements' compounds, so a missing competing phase is likelier than usual."], "caution": "The crystal's structure or ground state is in some doubt; see the notes after the results.", "values": {"sites": {"Fr1": {"Vzz_1e21_V_per_m2": 2.03, "asymmetry": 0.0}, "Fr2": {"Vzz_1e21_V_per_m2": -0.45, "asymmetry": 0.0}, "Pb": {"Vzz_1e21_V_per_m2": -0.29, "asymmetry": 0.0}, "Hg": {"Vzz_1e21_V_per_m2": 0.45, "asymmetry": 0.0, "Vzz_axis": "along c", "isotope": "201Hg", "quadrupole_coupling_size_MHz": 4.2, "highest_NQR_line_MHz": 2.1}, "F1": {"Vzz_1e21_V_per_m2": 12.1, "asymmetry": 0.0}, "F2": {"Vzz_1e21_V_per_m2": 8.54, "asymmetry": 0.0}}}, "structure": {"cell": {"a": 6.629, "c": 8.129}, "sites": [["Fr", "1a", 0, 0, 0], ["Fr", "2d", "1/3", "2/3", 0.3265], ["Pb", "1b", 0, 0, 0.5], ["Hg", "2d", "1/3", "2/3", 0.839], ["F", "3e", 0.5, 0, 0], ["F", "6i", 0.1708, 0.8292, 0.673]], "relaxed_in": "r²SCAN", "starting_structure": "a guess, made by putting other elements into another crystal's structure, with its cell estimated from like compounds, by learned potentials and a fit to DFT's volumes"}, "ground_state": {"method": "r²SCAN", "program": "dft", "energy_above_hull_meV_per_atom": 0, "magnetic_order": "none"}, "notes_on_the_results": {"notes": ["We haven't compared a gradient at Fr1, Fr2, Pb and Hg with measurement, so the known error doesn't cover it.", "The remaining notes are on the crystal's structure and ground state.", "Spin–orbit coupling narrows the gap in r²SCAN little, if at all. In our tests on such compounds of Pb, Bi or Po, that gap was typically 20 to 30% narrower than HSE06's, which may itself be too wide."]}, "run_times": {"this_property": ["r²SCAN single point with electric field gradients (15 atoms, 144 k-points): 42 s on 4 vCPUs (Intel Xeon)."]}}